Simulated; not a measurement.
{"formula": "Y2GaAl3", "space_group": "Pmm2", "property": "optical response and colour of a metal", "method": {"name": "r²SCAN", "program": "dft", "known_error": "In our tests on 21 metals, its reflectance near 633 nm missed the measured one by 4 percentage points in the median, but by 19 to 28 in copper, TiN and AuAl₂, and in an earlier test by 38 in VN."}, "notes": ["The spectrum is that of independent particles, without local fields or spin–orbit coupling. The free electrons' damping isn't calculated, but taken as 0.1 eV. The transitions between bands are smeared by 0.1 eV, and their lifetimes, which would smooth peaks and dips, are left out.", "A reflectance is a flat surface's at normal incidence, and the colour is that of its mirror reflection in daylight. They and ε are means over polarisations. The film is free-standing and has that mean ε, and the sunlight is AM1.5G. The sphere is far smaller than the wavelength, and a value for a range is a mean over photon energy. The dip is the lowest clear local minimum from 390 to 750 nm, and its place is only rough.", "The lowest plasmon is taken as the first energy at which ε₁ rises through zero with an ε₂ under 2, or under 5 if that zero is sharp. The strongest peak of energy loss can lie far higher. Over 8 eV ε₁ often grazes zero, so the plasmon can be many eV wide, and another zero could have counted. Its energy hasn't been tested against measurement."], "structure": {"cell": {"a": 3.62, "b": 4.458, "c": 7.725}, "sites": [["Y", "1a", 0, 0, 0], ["Y", "1b", 0, 0.5, 0.4966], ["Ga", "1c", 0.5, 0, 0.3322], ["Al", "1c", 0.5, 0, 0.6628], ["Al", "1d", 0.5, 0.5, 0.1667], ["Al", "1d", 0.5, 0.5, 0.831]], "relaxed_in": "r²SCAN", "starting_structure": "a calculated one from the Alexandria database"}, "values": {"unscreened_plasma_energy_of_free_electrons_eV": 4.67, "least_unscreened_plasma_energy_over_polarisations_eV": 4.06, "polarisation_of_plasmon_and_onset": "along a", "lowest_plasmon_eV": 14.56, "interband_onset_eV": null, "reflectance_percent": {"450 nm": 54, "550 nm": 55, "633 nm": 51, "650 nm": 51}, "permittivity_at_633_nm": {"ε1": 6.3, "ε2": 22}, "dip_in_reflectance": {"wavelength_nm": 670, "reflectance_percent": 51}, "interband_ε2": {"0.5 eV": 11, "0.75 eV": 19, "1 eV": 26, "1.25 eV": 25, "1.5 eV": 22, "2 eV": 22, "3 eV": 16, "5 eV": 7.2}, "colour_CIELAB": {"L*": 79, "a*": -3, "b*": 0, "C*": 3}, "sunlight_absorbed_by_an_opaque_piece_percent": 44, "daylight_through_a_10_nm_film_percent": 19, "width_of_hyperbolic_range_eV": 0.0, "absorption_of_a_small_sphere_in_water_um2_per_um3": {"400 to 700 nm": 12, "700 to 1350 nm": 5.3}, "mean_interband_ε2_from_800_to_2500_nm": 22}, "ground_state": {"method": "r²SCAN", "program": "dft", "energy_above_hull_meV_per_atom": 35, "magnetic_order": "none"}, "notes_on_the_results": {"notes": ["The free electrons' plasma energy is 4.67 eV (5.7 along a, 4.1 along b and 4.1 along c). The plasmon is given for light polarised along a, where the crystal conducts best. That polarisation's ε₁ first rises through zero at 1.75 eV, but with an ε₂ of 21 that is too damped to count as a plasmon. The lowest zero that is sharp, or has little loss, is the plasmon at 14.56 eV.", "Up to 8 eV, the mean ε₂ of the transitions between bands has local peaks of 26 at 1.1 eV and 25 at 2.2 eV. For light polarised along a, the ε₂ of the transitions between bands is already over 1 at 0.3 eV, the lowest energy that is looked at, so no onset is given. A clear window, in which it stays under 1 just above the plasmon, is looked for only where the plasmon lies under 5 eV.", "At 633 nm, depending on the polarisation, it reflects 53% along a, 50% along b and 50% along c, a contrast of 3 points.", "The absorption of a small sphere of it in water has no strong, clear peak between 0.5 and 5 eV, but rises to 67 μm² per μm³ by 5 eV. The sphere's plasmon needs ε₁ near −3.5 and a small ε₂.", "From 2.23 eV to 3.69 eV, ε₁ is negative for one polarisation and positive for another, and that is the widest of several such stretches. But to count as hyperbolic it has to be larger in size than ε₂ in both, and no such range is 0.05 eV wide. Within that stretch it comes nearest at 2.60 eV, where ε is −6.7 + 18i along a, 2.6 + 19i along b and 3.5 + 19i along c."]}, "run_times": {"this_property": ["r²SCAN single point with independent-particle optics (6 atoms, 448 k-points, 224-point k-mesh for the optics, 71 bands, k·p interpolation between the k-points): 41 s on 4 vCPUs (AMD EPYC)."]}}